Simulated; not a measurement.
{"formula": "Sr2Pb3O8", "space_group": "C2/m", "property": "band gap under pressure", "method": {"name": "r²SCAN, from cells of slightly less and more volume with the shape and atoms relaxed, at 0 K", "program": "dft", "known_error": "In our tests of r²SCAN on nine mostly stiff crystals without moments, the gap's dE/d ln V was on average 1.0 eV from the measured one and its dE/dP 7 meV per GPa, though a soft crystal's error per GPa can be many times that."}, "notes": ["The slopes leave out spin–orbit coupling, which can change them.", "The remaining notes are on the crystal's structure and ground state.", "The gap in r²SCAN is typically 20 to 30% too narrow, by our tests."], "caution": "Some of these results are doubtful; see the notes after them.", "structure": {"cell": {"a": 12.071, "b": 6.727, "c": 5.626, "beta": 110.95}, "sites": [["Sr", "4i", 0.2805, 0, 0.8421], ["Pb", "2a", 0, 0, 0], ["Pb", "4h", 0, 0.2614, 0.5], ["O", "4i", 0.1014, 0, 0.4149], ["O", "4i", 0.3902, 0, 0.5459], ["O", "8j", 0.1085, 0.2184, 0.8975]], "relaxed_in": "r²SCAN", "starting_structure": "a calculated one from the Alexandria database"}, "values": {"gap_slope_with_pressure_meV_per_GPa": null, "gap_slope_with_log_volume_eV": null, "least_direct_gap_slope_with_log_volume_eV": -3.2, "hydrostatic_bulk_modulus_GPa": 92.8}, "ground_state": {"method": "r²SCAN", "program": "dft", "energy_above_hull_meV_per_atom": 0, "band_gap_eV": 1.66, "band_gap_with_spin_orbit_eV": 1.68, "magnetic_order": "none"}, "notes_on_the_results": {"notes": ["With 2% less and more volume (steps of 0.02 in ln V), and the shape and atoms relaxed, the pressure changes by +1.94 and −1.77 GPa, which is a bulk modulus of 92.8 GPa. Each 1% of volume changes a by 0.45%, b by 0.27% and c by 0.25%, and the angles too.", "The r²SCAN gap changes by +61 meV when squeezed and by −70 meV when stretched. Those make no single slope. The squeezed side alone gives a dE/d ln V of −3.03 eV and the stretched side −3.49, and neither counts as a result.", "The least direct gap changes by +64 meV when squeezed and by −64 meV when stretched, so its dE/d ln V is −3.20 eV and its dE/dP is 34.4 meV per GPa."]}, "run_times": {"this_property": ["r²SCAN relaxation in a fixed cell, 7 runs (13 atoms, 189 k-points): from 9 s (2 steps) to 23 s (4 steps) on 16 vCPUs (Intel Xeon), summing to 1.9 min.", "r²SCAN single point with band energies, 3 runs (13 atoms, 48 k-points, bands at 61 k-points): 22 to 25 s each on 4 vCPUs (Intel Xeon), summing to 72 s.", "Together these used 34 vCPU-minutes."]}}